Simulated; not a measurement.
{"formula": "Re3Te8Cl3", "space_group": "P2_12_12", "property": "electric field gradients and quadrupole couplings", "method": {"name": "r²SCAN+rVV10", "program": "dft", "known_error": "In our tests on 74 crystals, 83 quadrupole couplings of various elements lay typically 10% from the measured ones, and within 25% four times in five, though small ones can be far off."}, "notes": ["The gradients are for atoms at rest. Vzz is the tensor's principal value of largest size. A coupling is the size of eQVzz/h, for the isotope's tabulated quadrupole moment Q (Stone, IAEA, INDC(NDS)-0833, 2021). A site's number counts its element's sites in the structure's order. The gradients are calculated with harder PAW data than usual, which can change the gradients at elements other than Re by about a tenth.", "Spin–orbit coupling is left out, which can move the gradients at and beside Re and Te. In our tests it moved some heavy elements' by next to nothing, and Bi's in Bi₂Se₃ by over half.", "The remaining notes are on the crystal's structure and ground state.", "Without spin–orbit coupling, a narrow gap in r²SCAN+rVV10 of a compound of Sb, Te, Hg or Tl can be too wide as well as too narrow."], "caution": "Some of these results are doubtful; see the notes after them.", "values": {"sites": {"Re1": {"Vzz_1e21_V_per_m2": 6.41, "asymmetry": 0.55, "Vzz_axis": "along c (towards a neighbouring Te)", "isotope": "187Re", "quadrupole_coupling_size_MHz": 301, "highest_NQR_line_MHz": 85.7}, "Re2": {"Vzz_1e21_V_per_m2": -4.19, "asymmetry": 0.99, "isotope": "187Re", "quadrupole_coupling_size_MHz": 197, "highest_NQR_line_MHz": 52.1}, "Re3": {"Vzz_1e21_V_per_m2": -3.93, "asymmetry": 0.37, "Vzz_axis": "at 39° to its shortest bond (to Re)", "isotope": "187Re", "quadrupole_coupling_size_MHz": 184, "highest_NQR_line_MHz": 53.9}, "Te1": {"Vzz_1e21_V_per_m2": 5.11, "asymmetry": 0.84}, "Te2": {"Vzz_1e21_V_per_m2": -5.63, "asymmetry": 0.48}, "Te3": {"Vzz_1e21_V_per_m2": -101, "asymmetry": 0.12}, "Te4": {"Vzz_1e21_V_per_m2": -57.4, "asymmetry": 0.22}, "Te5": {"Vzz_1e21_V_per_m2": -55.1, "asymmetry": 0.23}, "Te6": {"Vzz_1e21_V_per_m2": 2.22, "asymmetry": 0.85}, "Te7": {"Vzz_1e21_V_per_m2": -87.3, "asymmetry": 0.32}, "Te8": {"Vzz_1e21_V_per_m2": -4.5, "asymmetry": 0.66}, "Cl1": {"Vzz_1e21_V_per_m2": 26.8, "asymmetry": 0.03, "isotope": "35Cl", "quadrupole_coupling_size_MHz": 52.9, "highest_NQR_line_MHz": 26.5}, "Cl2": {"Vzz_1e21_V_per_m2": 13.2, "asymmetry": 0.16, "isotope": "35Cl", "quadrupole_coupling_size_MHz": 26.0, "highest_NQR_line_MHz": 13.1}, "Cl3": {"Vzz_1e21_V_per_m2": 22.8, "asymmetry": 0.07, "isotope": "35Cl", "quadrupole_coupling_size_MHz": 45.1, "highest_NQR_line_MHz": 22.6}}}, "structure": {"cell": {"a": 8.543, "b": 18.236, "c": 10.721}, "sites": [["Re", "4c", 0.0482, 0.1015, 0.3081], ["Re", "4c", 0.153, 0.9839, 0.1832], ["Re", "4c", 0.1536, 0.9837, 0.4327], ["Te", "4c", 0.0484, 0.1047, 0.0573], ["Te", "4c", 0.0494, 0.1034, 0.5597], ["Te", "4c", 0.1236, 0.2462, 0.3204], ["Te", "4c", 0.125, 0.4444, 0.9848], ["Te", "4c", 0.126, 0.4449, 0.3967], ["Te", "4c", 0.1471, 0.571, 0.6927], ["Te", "4c", 0.2303, 0.0069, 0.8093], ["Te", "4c", 0.2462, 0.3625, 0.6925], ["Cl", "4c", 0.06, 0.7025, 0.174], ["Cl", "4c", 0.104, 0.7187, 0.4966], ["Cl", "4c", 0.1715, 0.7545, 0.8415]], "relaxed_in": "r²SCAN+rVV10", "starting_structure": "a calculated one from the Materials Project"}, "ground_state": {"method": "r²SCAN+rVV10", "program": "dft", "energy_above_hull_meV_per_atom": 0, "magnetic_order": "none"}, "notes_on_the_results": {"notes": ["By Löwdin's projections, Re1's d orbitals hold 6.10 electrons, and dxy + dx²−y² − (dxz + dyz)/2 − dz² is 0.00, with z along the axis of Vzz; Re2's d orbitals hold 6.09 electrons, and dxy + dx²−y² − (dxz + dyz)/2 − dz² is +0.04, with z along the axis of Vzz; Re3's d orbitals hold 6.09 electrons, and dxy + dx²−y² − (dxz + dyz)/2 − dz² is +0.04, with z along the axis of Vzz. These counts move charge from anions to cations, so they compare only between sites with like neighbours, and to about 0.03 electron. A positive imbalance makes Vzz more positive, but uneven p orbitals, which aren't counted, often outweigh it.", "Where the asymmetry is near 1, Vzz's sign and axis say little."]}, "run_times": {"this_property": ["r²SCAN+rVV10 single point with electric field gradients (56 atoms, 24 k-points, 800 eV cutoff): 20 min on 16 vCPUs (Intel Xeon).", "r²SCAN+rVV10 single point (56 atoms, 24 k-points): 4.1 min on 16 vCPUs (Intel Xeon).", "Together these used 6.4 vCPU-hours."]}}